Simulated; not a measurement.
{"formula": "Ni2FeTe3", "space_group": "P2_1/m", "property": "Bader charges", "method": {"name": "r²SCAN+rVV10, with Bader's analysis of the density", "program": "our DFT code", "known_error": "In our tests on over 100 crystals, our DFT code's and VASP's mean charges of an element differed by 0.01 e in the median, and by about 0.3 e at most, in perchlorates, where our DFT code's match a calculation with all the electrons."}, "notes": ["Sites are numbered by element in the order of the structure's list, and are given only where an element's atoms differ by 0.05 e or more.", "A Bader charge is not an oxidation state: in a salt it's usually smaller, and in an alloy it also counts how the atoms share the space.", "Our own script averages the atoms' charges, and gives any maximum of the density on a bond between two like atoms of a non-metal or metalloid to those atoms.", "Electrons between the atoms, as in an electride, count as an atom's unless the density has a maximum there.", "The values leave out spin–orbit coupling.", "The remaining notes are on the crystal's structure and ground state.", "r²SCAN+rVV10 can give a metal moments that are too large, or that the real one lacks, and can choose the wrong order."], "values": {"mean_charges_e": {"Ni": -0.05, "Fe": 0.62, "Te": -0.18}, "charges_of_unlike_sites_e": {"Ni1": -0.11, "Ni2": 0.01, "Te1": -0.16, "Te2": -0.14, "Te3": -0.22}, "mean_basin_volumes_Å3": {"Ni": 12.6, "Fe": 11.8, "Te": 30.0}}, "structure": {"cell": {"a": 7.379, "b": 3.683, "c": 9.783, "beta": 106.97}, "sites": [["Ni", "2e", 0.0409, 0.25, 0.4277], ["Ni", "2e", 0.604, 0.25, 0.0934], ["Fe", "2e", 0.2071, 0.25, 0.7068], ["Te", "2e", 0.5729, 0.25, 0.8308], ["Te", "2e", 0.7264, 0.25, 0.4929], ["Te", "2e", 0.9553, 0.25, 0.1641]], "relaxed_in": "r²SCAN+rVV10", "starting_structure": "a calculated one from the Alexandria database"}, "ground_state": {"method": "r²SCAN+rVV10", "program": "our DFT code", "energy_above_hull_meV_per_atom": 54, "magnetic_order": "ferromagnetic"}, "run_times": {"this_property": ["Our DFT code, r²SCAN+rVV10 single point with Bader charges (12 atoms, 336 k-points, spin-polarised): 76 s on 16 vCPUs (AMD EPYC)."]}}